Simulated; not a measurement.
{"formula": "Hf2ZrC3", "space_group": "Pnma", "property": "Bader charges", "method": {"name": "r²SCAN, with Bader's analysis of the density", "program": "our DFT code", "known_error": "In our tests on over 100 crystals, our DFT code's and VASP's mean charges of an element differed by 0.01 e in the median, and by about 0.3 e at most, in perchlorates, where our DFT code's match a calculation with all the electrons."}, "notes": ["A Bader charge is not an oxidation state: in a salt it's usually smaller, and in an alloy it also counts how the atoms share the space.", "Our own script averages the atoms' charges, and gives any maximum of the density on a bond between two like atoms of a non-metal or metalloid to those atoms.", "Electrons between the atoms, as in an electride, count as an atom's unless the density has a maximum there.", "The values leave out spin–orbit coupling."], "structure": {"cell": {"a": 6.596, "b": 4.665, "c": 9.894}, "sites": [["Hf", "4c", 0.1246, 0.25, 0.0834], ["Hf", "4c", 0.125, 0.25, 0.7499], ["Zr", "4c", 0.1254, 0.25, 0.4168], ["C", "4c", 0.3732, 0.25, 0.9158], ["C", "4c", 0.375, 0.25, 0.2498], ["C", "4c", 0.3768, 0.25, 0.5844]], "relaxed_in": "r²SCAN", "starting_structure": "a calculated one from the Alexandria database"}, "values": {"mean_charges_e": {"Hf": 2.06, "Zr": 2.01, "C": -2.04}, "mean_basin_volumes_Å3": {"Hf": 11.2, "Zr": 11.2, "C": 14.1}}, "ground_state": {"method": "r²SCAN", "program": "our DFT code", "energy_above_hull_meV_per_atom": 4, "magnetic_order": "none"}, "run_times": {"this_property": ["Our DFT code, r²SCAN single point with Bader charges (24 atoms, 288 k-points): 37 s on 16 vCPUs (AMD EPYC)."]}}